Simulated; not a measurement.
{"subject": "Diffusion of one Co adatom at an A step (with a square microfacet) of Zr(0001)", "series": ["Adatoms at an A step (with a square microfacet) of Zr(0001), in which the adatom changes", "Co adatoms at an A step (with a square microfacet) of metals' close-packed faces, in which the substrate's metal changes"], "substrate": "The cell has Zr₁₀₈ and one adatom, in 9.55 × 22.64 Å at 90°, and is 26.0 Å high. It was cut from the hcp crystal (a = 3.185 Å in PBEsol, and r²SCAN+rVV10's c/a of 1.589), with close-packed rows along x, and its lowest 54 atoms are held. The slab is the vicinal (1 0 -1 8) face, whose straight steps have no kinks and lie only four or five rows apart. The clean slab was relaxed in each semilocal method, also from one random shake, which found nothing lower by over 0.02 eV. No other reconstruction was tried, whatever the real face does.", "method": {"PBEsol": "Plane-wave PAW in the DFT code, with a cutoff of 420 eV (the middle of a smooth one), 3 × 2 k-points shifted off Γ, Gaussian smearing of 0.15 eV extrapolated to zero, and a dipole correction. Sites and saddles were run without spin, unless a test of each found a lower magnetic state. Each site and saddle is converged to 0.03 eV/Å on DFT's own forces, and each saddle's DFT curvature along its path is negative or nearly zero, unless a doubt says otherwise. Forces had an SCF tolerance of 1e-6 eV an atom, which is looser than the default. Each energy had the default, and the program's search for lower electronic states. In a magnetic slab that search keeps the order of the slab's moments.", "r²SCAN+rVV10": "Converged in the same way at its own lattice constant (+1.5%), with a cutoff of 510 eV. PBEsol's points didn't give its barriers, so it had a search of its own, from those paths.", "RPBE": "Converged in the same way at its own lattice constant (+2.4%), with a cutoff of 420 eV. Its points began at PBEsol's, and it had no search of its own for other sites or paths.", "search": "The learned potential PET-OMat-S v1.0.0 and then PET-OMAD-S v1.0.0, corrected to this case's 71 PBEsol points, proposed the structures. From 21 unlike places it found 5 sites and traced 4 paths between sites, and 1 exchange with one surface atom, of which DFT followed the lowest if it came within about 0.6 eV of the hops. Every energy here is DFT's, but which sites a saddle joins, and the stability of each point in other directions, rest on that corrected potential.", "left_out": "The energies have no zero-point or thermal part, and no spin–orbit coupling. The cell is neutral, and the surface has no defects but those named."}, "known_errors": ["Against 5 measured barriers along steps, r²SCAN+rVV10's median error is 35% (0.27 eV), and against 10 measured Ehrlich–Schwoebel barriers it is 0.15 eV (120% of their mean size), with 0.68 eV the worst. PBEsol's are 39% and 136%, and RPBE's 30% and 98%. Always guessing the median measured value would err by 18% and 0.05 eV (44%), so both miss our marks. It was noticed afterwards that one measured descent probably counts from a trap at the step's brink. Counted so, r²SCAN+rVV10's median error falls to 0.10 eV (85%), which still misses. Real steps have kinks, at which descent can be easier. On flat faces, mostly of metals, r²SCAN+rVV10's barriers have a median error of 26% against 87 measurements, which misses our mark of 20%.", "Against 26 measured adsorption energies of metal atoms, nearly all on metals, r²SCAN+rVV10's median error is 26% (0.53 eV; always guessing the measured median gives 15%), and it binds too strongly in 21. That misses our mark of 10%.", "A harder search from other starts, begun on another potential, was made for 7 random cases of this sort (1 slower one had not ended, and may do worse). It changed none of 27 barriers by over 0.03 eV, and 1 more had a value in only one of the searches. Rearranged structures are only met by chance, and it met one over 0.1 eV below the usual search's lowest in none of those cases.", "In 4 random cases at steps, one more layer with a finer k-mesh and more vacuum changed barriers by a mean of 0.02 eV (4% of their mean size) and at most 0.05 eV, and adsorption energies by a mean of 0.01 eV (1% or less of their mean size) and at most 0.01 eV. It changed one case's Ehrlich–Schwoebel barriers by more, from +0.09 to -0.06 eV by a hop, and from -0.07 to -0.16 by exchange. Wider terraces weren't tried. "], "meanings": "An adsorption energy is from the clean slab and the free atom, and is negative where the atom binds. The terrace's hop runs along the step, between the first and second rows behind the edge's own. A barrier for descending counts from the lowest site at the brink, or from the terrace's if the brink has none. An Ehrlich–Schwoebel barrier is the descent's saddle less that of the terrace's hop. In an exchange the adatom takes the place of an atom of the edge, and pushes it out to the step's foot. Exchange on the terrace and along the foot isn't covered, though on some (100) faces it is the terrace's easier move.", "doubts": ["Some of these results are doubtful; see the notes after them."], "energies_eV": {"barrier for hopping on the terrace": {"PBEsol": 0.419, "RPBE": 0.368}, "barrier for hopping along the step's foot": {"PBEsol": 0.705, "r²SCAN+rVV10": 0.833, "RPBE": 0.665}, "energy at the step's foot, from the terrace": {"PBEsol": -0.833, "r²SCAN+rVV10": -0.992, "RPBE": -0.656}, "adsorption energy at the step's foot": {"PBEsol": -6.316, "r²SCAN+rVV10": -5.129, "RPBE": -4.894}}, "agreement_between_methods": ["The barrier for hopping along the step's foot spans 0.168 eV among these 3 methods, or 23% of their mean size.", "The adsorption energy at the step's foot spans 1.422 eV among these 3 methods, or 26% of their mean size.", "Of descent by a hop and descent by exchange, the two lie within 0.02 eV in PBEsol, r²SCAN+rVV10 and RPBE.", "They agree on the sign of each energy that more than one of them gives."], "rates_per_second": {"about": "At 25, 100, 250 and 400 °C, for crossing one copy of that saddle from the site that its barrier counts from, by transition-state theory with no tunnelling or recrossing. Every method takes PBEsol's prefactors, which treat the adatom alone, on a held slab, as a quantum harmonic oscillator. The prefactors haven't been checked against measurements, and an error of 0.1 eV in a barrier changes a rate 49-fold at 25 °C and 5.6-fold at 400 °C.", "hopping on the terrace": {"prefactor": "3.4e12, 3.4e12, 3.4e12, 3.4e12 (from vibrations of 3.1, 3.5 and 6.9 THz at the site, and 3.4 and 6.4 THz across the saddle)", "PBEsol": "2.8e5, 7.4e6, 3.1e8, 2.5e9", "r²SCAN+rVV10": "4.6e8, 2.7e9, 2.1e10, 6.5e10", "RPBE": "2.1e6, 3.6e7, 9.6e8, 5.9e9", "fastest_over_slowest": "1.6e3, 3.7e2, 68, 26"}, "hopping along the step's foot": {"prefactor": "4.2e12, 4.2e12, 4.2e12, 4.2e12 (from vibrations of 4.1, 4.7 and 5.2 THz at the site, and 3.8 and 6.3 THz across the saddle)", "PBEsol": "5.1e0, 1.3e3, 6.8e5, 2.2e7", "r²SCAN+rVV10": "3.5e-2, 2.4e1, 3.9e4, 2.4e6", "RPBE": "2.4e1, 4.4e3, 1.6e6, 4.4e7", "fastest_over_slowest": "6.9e2, 1.9e2, 42, 18"}, "descending by a hop": {"prefactor": "3.4e12, 3.4e12, 3.4e12, 3.4e12 (assumed to be that for hopping on the terrace, so these rates may be tenfold off or more)", "PBEsol": "1.6e7, 1.9e8, 3.1e9, 1.5e10", "r²SCAN+rVV10": "4.1e8, 2.5e9, 2.0e10, 6.2e10", "RPBE": "3.0e6, 5.0e7, 1.2e9, 7.0e9", "fastest_over_slowest": "1.3e2, 50, 16, 8.8"}, "descending by exchange": {"prefactor": "3.4e12, 3.4e12, 3.4e12, 3.4e12 (assumed to be that for hopping on the terrace, so these rates may be tenfold off or more)", "PBEsol": "1.6e7, 1.9e8, 3.1e9, 1.5e10", "r²SCAN+rVV10": "4.1e8, 2.5e9, 2.0e10, 6.2e10", "RPBE": "3.0e6, 5.0e7, 1.2e9, 7.0e9", "fastest_over_slowest": "1.3e2, 50, 16, 8.8"}}, "sites_and_saddles_in_PBEsol": {"terrace site": {"nearest_neighbours_A": "1 Zr at 2.39, 1 Zr at 2.40, 1 Zr at 2.46", "distance_beyond_the_edge's_row_A": -4.58, "height_over_the_edge's_row_A": 1.68, "most_displaced_atom_of_the_slab": "Zr, by 0.11 Å", "adatom's_Hirshfeld_moment_muB": 0.0, "change_in_the_work_function_eV": -0.01, "atoms_around_the_adatom_A": "Co 0.00 0.00 0.00; Zr 1.57 -0.43 -1.76; Zr -1.57 -0.43 -1.76; Zr 0.00 2.20 -1.11; Zr 0.00 -3.12 -2.19; Zr 3.15 2.31 -1.06; Zr -3.15 2.31 -1.06"}, "saddle on the terrace": {"energy_over_the_terrace_site_eV": 0.419, "nearest_neighbours_A": "1 Zr at 2.32, 2 Zr at 2.50", "distance_beyond_the_edge's_row_A": -3.85, "height_over_the_edge's_row_A": 1.69, "most_displaced_atom_of_the_slab": "Zr, by 0.16 Å", "adatom's_Hirshfeld_moment_muB": 0.0, "change_in_the_work_function_eV": -0.02, "adatom's_rough_share_of_the_motion_along_the_path": 0.57, "atoms_around_the_adatom_A": "Co 0.00 0.00 0.00; Zr 0.00 -1.10 -2.04; Zr -1.51 1.59 -1.20; Zr 1.51 1.59 -1.20; Zr -3.18 -1.19 -1.82; Zr 3.19 -1.19 -1.82; Zr 0.00 1.29 -3.95"}, "site at the brink": {"energy_over_the_terrace_site_eV": -0.041, "nearest_neighbours_A": "1 Zr at 2.33, 2 Zr at 2.43", "distance_beyond_the_edge's_row_A": -1.52, "height_over_the_edge's_row_A": 1.6, "most_displaced_atom_of_the_slab": "Zr, by 0.16 Å", "adatom's_Hirshfeld_moment_muB": 0.0, "change_in_the_work_function_eV": 0.02, "atoms_around_the_adatom_A": "Co 0.00 0.00 0.00; Zr 0.00 2.00 -1.20; Zr 1.54 -0.66 -1.76; Zr -1.55 -0.66 -1.76; Zr 3.18 1.81 -1.17; Zr -3.19 1.81 -1.17; Zr 0.00 -3.46 -2.31"}, "saddle of the descent by a hop": {"energy_over_the_terrace_site_eV": 0.274, "nearest_neighbours_A": "1 Zr at 2.34, 1 Zr at 2.47, 1 Zr at 2.63, 1 Zr at 2.67", "distance_beyond_the_edge's_row_A": -0.98, "height_over_the_edge's_row_A": 1.28, "most_displaced_atom_of_the_slab": "Zr, by 0.70 Å", "adatom's_Hirshfeld_moment_muB": 0.53, "cell's_moment_muB": 0.6, "change_in_the_work_function_eV": 0.02, "adatom's_rough_share_of_the_motion_along_the_path": 0.32, "atoms_around_the_adatom_A": "Co 0.00 0.00 0.00; Zr -0.89 1.92 -0.99; Zr 1.03 -1.41 -1.76; Zr -1.96 -0.97 -1.46; Zr 2.24 1.16 -0.88; Zr 0.64 1.05 -3.47"}, "site at the step's foot": {"energy_over_the_terrace_site_eV": -0.833, "nearest_neighbours_A": "2 Zr at 2.43, 2 Zr at 2.51", "distance_beyond_the_edge's_row_A": 1.98, "height_over_the_edge's_row_A": -0.62, "most_displaced_atom_of_the_slab": "Zr, by 0.17 Å", "adatom's_Hirshfeld_moment_muB": 0.0, "change_in_the_work_function_eV": 0.05, "atoms_around_the_adatom_A": "Co 0.00 0.00 0.00; Zr -1.61 0.48 -1.75; Zr 1.61 0.48 -1.75; Zr 1.60 -1.92 0.24; Zr -1.59 -1.92 0.24; Zr 0.00 -2.14 -2.26; Zr 0.00 3.03 -1.04"}, "saddle along the step's foot": {"energy_over_the_terrace_site_eV": -0.128, "nearest_neighbours_A": "1 Zr at 2.29, 1 Zr at 2.46", "distance_beyond_the_edge's_row_A": 3.17, "height_over_the_edge's_row_A": -0.85, "most_displaced_atom_of_the_slab": "Zr, by 0.48 Å", "adatom's_Hirshfeld_moment_muB": 0.0, "change_in_the_work_function_eV": 0.01, "adatom's_rough_share_of_the_motion_along_the_path": 0.95, "atoms_around_the_adatom_A": "Co 0.00 0.00 0.00; Zr 0.69 -0.76 -2.05; Zr -1.03 1.91 -1.17; Zr 0.46 -2.82 0.05; Zr -2.31 -0.84 -1.48; Zr 2.09 1.81 -1.03; Zr -2.61 -3.27 0.18"}}, "clean_surface": {"work_function_eV": {"PBEsol": 3.89, "r²SCAN+rVV10": 3.81, "RPBE": 3.64}, "largest_Hirshfeld_moment_of_an_atom_muB": {"PBEsol": 0.0, "r²SCAN+rVV10": 1.02, "RPBE": 0.37}}, "free_atom": {"moment_muB": {"PBEsol": 3.0, "r²SCAN+rVV10": 3.0, "RPBE": 3.0}}, "notes_on_the_results": {"doubts": ["For the saddle along the step's foot, the program warned in RPBE of saddle point.", "For the terrace site, site at the brink and saddle of the descent by a hop, the program warned in RPBE that it couldn't confirm the electronic state as the lowest.", "The methods give the adatom unlike spins at its lowest site, with 0.0 μB in PBEsol, 1.2 μB in r²SCAN+rVV10 and 0.2 μB in RPBE.", "The clean slab is magnetic in r²SCAN+rVV10 (up to 1.02 μB on an atom) and RPBE (up to 0.37 μB on an atom), but not in PBEsol. That magnetism may be an error of the functional, which its values then carry."]}, "run_times": ["r²SCAN+rVV10 relaxation of a bulk metal in the DFT code (2 atoms): 15 s on 8 vCPUs (AMD EPYC).", "r²SCAN+rVV10 relaxation of a clean slab (108 atoms): 445 s on one H100.", "PBEsol relaxation of a bulk metal in the DFT code (2 atoms): 10 s on 8 vCPUs (AMD EPYC).", "PBEsol relaxation of a clean slab, 2 runs (108 atoms): 20 to 35 s each on one H100.", "search for sites and paths on the learned potential PET-OMat-S v1.0.0 (109 atoms): 3,878 s on 8 vCPUs (AMD EPYC).", "PBEsol single points that steer the search in the DFT code, 17 runs (109 atoms): 21 to 33 s each on one H100.", "search for sites and paths on the learned potential PET-OMAD-S v1.0.0, corrected to the DFT points so far (109 atoms): 833 s on 16 vCPUs (AMD EPYC).", "search for sites and paths on the learned potential PET-OMAD-S v1.0.0, corrected to the DFT points so far, 6 runs (109 atoms): 261 to 867 s each on 8 vCPUs (AMD EPYC, Intel Xeon).", "PBEsol points that settle a minimum, and its search for lower states, in the DFT code, 4 runs (109 atoms): 44 to 56 s each on one H100.", "PBEsol points that settle a saddle, and its search for lower states, in the DFT code, 5 runs (109 atoms): 43 to 60 s each on one H100.", "PBEsol single point of a clean slab, with the search for lower states, in the DFT code (108 atoms): 33 s on one H100.", "PBEsol states of a free atom in the DFT code (1 atoms): 26 s on 8 vCPUs (AMD EPYC).", "PBEsol single points for the adatom's vibrations in the DFT code, 4 runs (109 atoms): 27 to 29 s each on one H100.", "r²SCAN+rVV10 single point of a clean slab, with the search for lower states, in the DFT code (108 atoms): 83 s on one H100.", "r²SCAN+rVV10 states of a free atom in the DFT code (1 atoms): 152 s on 8 vCPUs (AMD EPYC).", "r²SCAN+rVV10 points that settle a minimum, and its search for lower states, in the DFT code, 3 runs (109 atoms): 141 to 214 s each on one H100.", "r²SCAN+rVV10 points that settle a saddle, and its search for lower states, in the DFT code, 4 runs (109 atoms): 150 to 323 s each on one H100.", "r²SCAN+rVV10 single points that steer the search in the DFT code, 3 runs (109 atoms): 47 to 109 s each on one H100.", "RPBE relaxation of a bulk metal in the DFT code (2 atoms): 9 s on 8 vCPUs (AMD EPYC).", "RPBE relaxation of a clean slab, 2 runs (108 atoms): 68 to 99 s each on one H100.", "RPBE single point of a clean slab, with the search for lower states, in the DFT code (108 atoms): 57 s on one H100.", "RPBE states of a free atom in the DFT code (1 atoms): 30 s on 8 vCPUs (AMD EPYC).", "RPBE points that settle a minimum, and its search for lower states, in the DFT code, 3 runs (109 atoms): 106 to 130 s each on one H100.", "RPBE points that settle a saddle, and its search for lower states, in the DFT code, 3 runs (109 atoms): 111 to 138 s each on one H100."]}